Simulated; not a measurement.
{"formula": "Yb2Pd3AuSi4", "space_group": "P-4m2", "property": "Mössbauer parameters", "of": {"nucleus": "197Au"}, "method": {"name": "r²SCAN", "program": "dft", "known_error": "Those of linear gold(I) were 11 to 38% too small, and those of square-planar gold(III) up to 1.9 mm/s off, most of all where the measured one is near zero."}, "notes": ["Spin–orbit coupling is left out, which can move the gradients at and beside Yb and Au. In our tests it moved some heavy elements' by next to nothing, and Bi's in Bi₂Se₃ by over half.", "The line was fitted to shifts from −1.47 to +2.45 mm/s, so one outside that range may be further off.", "The remaining notes are on the crystal's structure and ground state.", "r²SCAN binds trivalent Yb too weakly, by about 0.6 eV for each Yb atom beyond its usual error, and divalent YbCl₂ by 0.4, in our tests against measurement. It also puts Yb's filled 4f levels too high, which narrows the gap of a compound of divalent Yb or closes it."], "values": {"sites": {"Au": {"isomer_shift_mm_per_s": null, "quadrupole_splitting_mm_per_s": -0.1, "Vzz_1e21_V_per_m2": -0.95, "asymmetry": 0, "Vzz_axis": "along c"}}}, "structure": {"cell": {"a": 4.181, "c": 9.916}, "sites": [["Yb", "2g", 0, 0.5, 0.2483], ["Pd", "1a", 0, 0, 0], ["Pd", "1b", 0.5, 0.5, 0], ["Pd", "1c", 0.5, 0.5, 0.5], ["Au", "1d", 0, 0, 0.5], ["Si", "2g", 0, 0.5, 0.6382], ["Si", "2g", 0, 0.5, 0.8718]], "relaxed_in": "r²SCAN", "starting_structure": "a guess, made by putting other elements into another crystal's structure, and relaxing or resizing it with learned potentials"}, "ground_state": {"method": "r²SCAN", "program": "dft", "energy_above_hull_meV_per_atom": 0, "magnetic_order": "none"}, "notes_on_the_results": {"notes": ["The parameters are for atoms at rest. Velocities are for the γ ray of 77.3 keV. The splitting has the sign of eQVzz, for the ground level's tabulated quadrupole moment Q of +547 mb (Stone, IAEA, INDC(NDS)-0833, 2021).", "At Au the isomer shift comes out as +2.88 mm/s.", "By Löwdin's projections in the DFT code, Au's d orbitals hold 9.53 electrons, and dxy + dx²−y² − (dxz + dyz)/2 − dz² is +0.02, with z along the axis of Vzz. These counts move charge from anions to cations, so they compare only between sites with like neighbours, and to about 0.03 electron. A positive imbalance makes Vzz more positive, but uneven p orbitals, which aren't counted, often outweigh it.", "The isomer shift is against a source in Pt, from the density at the nucleus by a straight line that is fitted to the measured shifts of 12 sites. It misses those by nearly a fifth of their range, so the shift isn't given as a value."]}, "run_times": {"this_property": ["r²SCAN single point with electric field gradients (10 atoms, 2,352 k-points): 1.7 min on 4 vCPUs (Intel Xeon).", "r²SCAN single point with electric field gradients on a coarser k-mesh as a check (10 atoms, 1,152 k-points): 77 s on 4 vCPUs (Intel Xeon).", "r²SCAN single point (10 atoms, 576 k-points): 64 s on 4 vCPUs (Intel Xeon).", "Together these used 16 vCPU-minutes."]}}